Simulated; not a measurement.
{"formula": "ErCl3", "space_group": "C2/m", "property": "relaxed structure and ground state", "method": {"name": "B3LYP", "program": "our DFT code", "in_general": "The crystal is relaxed with density functional theory in our DFT code, a plane-wave PAW code, using B3LYP, a hybrid functional that was fitted to molecules, with a fifth of exact exchange, with spin. DFT starts from a learned potential's guess (PET-MAD or PET-OMat) where that lies near the starting structure, and from the starting structure too where the guess goes far. A few collinear magnetic orders are tried wherever a moment survives, and the relaxation keeps the starting symmetry unless such an order lowers it. All this is at 0 K, for perfectly ordered crystals, without zero-point energy, spin–orbit coupling, a Hubbard U or long-range dispersion forces. Here r²SCAN relaxes each crystal first and searches its magnetic orders. B3LYP then relaxes it again on a coarser k-mesh, and its energy is corrected to the usual mesh by the change that r²SCAN shows between the two. In HSE06, where we tested it, that leaves an error of about 2 meV per atom in an insulator, and up to 20 in a metal. Where both functionals give a crystal no moments and a gap of over 0.15 eV, and r²SCAN shows that the coarser mesh displaces its structure, that is corrected in the same way.", "caveats": ["Holding 4f in the core can leave false steps in formation energy against La and Lu, which keep it in the valence. We haven't measured them in B3LYP. A frozen 4f shell overstates the lanthanides' contraction. In our r²SCAN tests against measured cells, insulators' volumes were typically 2% too large with Pr or Nd and 1 to 2% too small with Dy to Tm, against 0.5% too large with Y, La or Lu.", "Our PAW files hold the 4f electrons of Er in the core, as those of a trivalent ion, so its 4f moments and levels are left out unless a method treats that shell by name."]}, "notes": ["Er is calculated as trivalent, with its 4f electrons held in the core, so their moment and levels are left out. Its PAW file is pslibrary's, regenerated by Quantum ESPRESSO 7.5's atomic code with an added f projector that was set by agreement with VASP.", "Holding 4f in the core can leave false steps in formation energy against La and Lu, which keep it in the valence. We haven't measured them in B3LYP. A frozen 4f shell overstates the lanthanides' contraction. In our r²SCAN tests against measured cells, insulators' volumes were typically 2% too large with Pr or Nd and 1 to 2% too small with Dy to Tm, against 0.5% too large with Y, La or Lu."], "caution": "Some of these results are doubtful; see the notes after them.", "structure": {"cell": {"a": 6.98, "b": 12.091, "c": 8.85, "beta": 105.56}, "sites": [["Er", "4g", 0, 0.1667, 0], ["Cl", "4i", 0.1821, 0, 0.1746], ["Cl", "8j", 0.2519, 0.1887, 0.8254]], "relaxed_in": "B3LYP", "starting_structure": "a measured one from the Crystallography Open Database", "before_relaxation": {"space_group": "C2/m", "cell": {"a": 6.804, "b": 11.746, "c": 6.319, "beta": 110.85}, "sites": [["Er", "4g", 0, 0.1662, 0], ["Cl", "4i", 0.2199, 0, 0.2475], ["Cl", "8j", 0.2411, 0.1776, 0.7537]]}}, "values": {"volume_Å3_per_atom": 44.97, "density_g_per_cm3": 2.53, "band_gap_eV": 7.01, "least_direct_gap_eV": 7.03, "magnetic_order_without_4f_moments": "none"}, "measured": ["Measured at an unlisted temperature: a = 6.804 Å, b = 11.746 Å, c = 6.319 Å and β = 110.85° (European Physical Journal B, 2000; COD 6000034). The relaxed volume is 52.5% larger. In the measured cell, the relaxed fractional coordinates put the farthest atom 0.45 Å from its measured place."], "notes_on_the_results": {"notes": ["Relaxed ErCl₃: space group C2/m, 8 atoms in the primitive cell, 44.97 Å³ per atom, 2.53 g/cm³", "Neighbours: Er has 6 Cl at 2.65 Å [ErCl₆ octahedron, angles 81 to 97°]. Cl1 has 2 Er at 2.65 Å (99° apart). Cl2 has 2 Er at 2.65 Å (99° apart).", "The strongest bonds, judged by their lengths, form layers, and the shortest contact between those is Cl–Cl at 5.89 Å.", "DFT ends in this structure both from the starting structure and from a learned potential's guess. Those two relaxations were in r²SCAN, from whose result B3LYP went on.", "Formation energy: −2.577 eV per atom, from hcp Er (space group P6_3/mmc) and Cl₂ molecules.", "Magnetism: no moments. Er's 4f moment is left out, since its 4f electrons are held in the core.", "r²SCAN had relaxed the crystal to 31.13 Å³ per atom.", "Band gap (B3LYP): 7.01 eV, indirect, from the zone-boundary point k = (0.5, 0.5, −0.5) to a point near k = (0.28, 0.91, 0.26). The least direct gap is 7.03 eV, at the zone-boundary point k = (0, 1, 0). On this structure r²SCAN's gap is 5.87 eV, and its least direct gap is 5.89 eV. Here k is in the reciprocal axes of the conventional cell."], "on_the_method": {"caveats": ["Its layers, chains or molecules are all but unbound in this functional, so its volume probably depends on where the relaxation stopped."]}}, "run_times": {"this_calculation": ["Our DFT code, r²SCAN single point, 4 runs (8 atoms): from 4 s (12 k-points) to 8 s (108 k-points) on 4 vCPUs (AMD EPYC), summing to 25 s.", "Our DFT code, r²SCAN relaxation, 4 runs (8 atoms): from 5 s (36 k-points, 2 steps) to 9 s (32 k-points, 7 steps) on 4 vCPUs (AMD EPYC), summing to 25 s.", "Our DFT code, r²SCAN relaxation (8 atoms, 180 k-points, 2 steps): 8 s on 16 vCPUs (Intel Xeon).", "Our DFT code, B3LYP relaxation, 2 runs (8 atoms): 98 s (12 k-points, 2 steps) and 6.2 min (18 k-points, 18 steps) on 16 vCPUs.", "Our DFT code, r²SCAN single point with band energies (8 atoms, 30 k-points, bands at 78 k-points): 8 s on 16 vCPUs (AMD EPYC).", "Our DFT code, r²SCAN single point with band energies, 2 runs (8 atoms, 30 k-points): 6 s (bands at 17 k-points) and 8 s (bands at 42 k-points) on 4 vCPUs (AMD EPYC).", "Our DFT code, B3LYP single point with band energies (8 atoms, 18 k-points, bands at 4 k-points): 38 s on 16 vCPUs (AMD EPYC).", "Together these used 2.4 vCPU-hours."]}}